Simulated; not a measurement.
{"formula": "Cu2WS4", "space_group": "P-42m", "property": "one free layer's structure and bands, and the energy to peel it off the crystal", "method": {"name": "r²SCAN+rVV10, with HSE06 for the gap that is marked so", "program": "dft", "known_error": "In our tests its exfoliation energies lay within the wide scatter of measurements for three crystals and 35% under the one measurement for a fourth, the gaps of 11 monolayers were on average a fifth narrower than tunnelling spectra give on a substrate (which itself narrows them), and the ionisation energies of three dichalcogenides were within 0.15 eV of the usual values on a substrate, so that with the narrow gaps their affinities came out 0.4 to 0.6 eV too large, while wide-gap BN's ionisation energy was 1.5 eV too small. Those tests were all without HSE06."}, "notes": ["The layer's other figures leave out spin–orbit coupling.", "The shortest contact between the crystal's layers is S–S.", "The layer was relaxed with about 14 Å of vacuum between its images, keeping its symmetry, and wasn't tested for distortions or unstable vibrations. Its cell is converged to about 0.3% by its stress, with any steps made between relaxations in fixed cells.", "The space group and the ground state are the bulk crystal's, as are the sizes of the errors in the later notes, though their warnings about the method hold for the layer too.", "The remaining notes are on the crystal's structure and ground state.", "r²SCAN+rVV10 puts Cu's and Ag's filled d levels too high, so such a compound's gap is typically 0.6 to 1.1 eV too narrow, and can close."], "caution": "Some of these results are doubtful; see the notes after them.", "structure": {"free_layer": {"layer_group_in_its_standard_setting": "p-42m", "cell": {"a": 5.384, "b": 5.384, "gamma": 90.0}, "columns": ["element", "x", "y", "height_Å"], "atoms": [["Cu", 0.0, 0.5, 0.0], ["Cu", 0.5, 0.0, 0.0], ["W", 0.0, 0.0, 0.0], ["S", 0.239, 0.761, -1.292], ["S", 0.761, 0.239, -1.292], ["S", 0.239, 0.239, 1.292], ["S", 0.761, 0.761, 1.292]], "relaxed_in": "r²SCAN+rVV10"}, "bulk_crystal": {"cell": {"a": 5.384, "c": 5.188}, "sites": [["Cu", "2e", 0.5, 0, 0], ["W", "1a", 0, 0, 0], ["S", "4n", 0.2394, 0.2394, 0.2487]], "relaxed_in": "r²SCAN+rVV10", "starting_structure": "a calculated one from the Materials Project"}}, "values": {"exfoliation_energy_meV_per_Å2": 17.5, "exfoliation_energy_meV_per_atom": 72, "exfoliation_energy_from_a_better_stacking_meV_per_Å2": 19.1, "layer_band_gap_eV": 1.77, "layer_gap_is_direct": false, "layer_least_direct_gap_eV": 2.14, "layer_valence_top_at": "M", "layer_conduction_bottom_at": "Γ", "layer_band_gap_hse06_eV": 2.53, "layer_band_gap_with_spin_orbit_eV": 1.76, "layer_ionisation_energy_eV": 5.87, "layer_electron_affinity_eV": 4.1, "layer_magnetic_order": "none", "layer_thickness_between_outermost_nuclei_Å": 2.58, "layer_strain_when_freed_percent": 0.0, "layer_spacing_in_the_crystal_Å": 5.19, "shortest_contact_between_layers_Å": 3.67}, "ground_state": {"method": "r²SCAN+rVV10", "program": "dft", "energy_above_hull_meV_per_atom": 46, "magnetic_order": "none"}, "notes_on_the_results": {"notes": ["By an estimate from runs of rigid layers, the crystal would gain 1.6 meV/Å² by sliding its layers to another stacking.", "Where the edges lie is less sure than the gap, since other valleys may come close.", "In HSE06, by the DFT code, at the same positions and without spin–orbit coupling, the layer's gap is 2.53 eV, indirect by 0.41 eV. The crystal's gap in HSE06 is 2.17 eV.", "In the DFT code's r²SCAN+rVV10, the layer's gap is 1.76 eV with spin–orbit coupling and 1.77 eV without.", "The remaining notes are on the crystal's structure and ground state.", "Another structure of this formula, a measured one (COD 7117863) in space group I-42m, lies 7 meV per atom below the crystal."]}, "run_times": {"this_property": ["r²SCAN+rVV10 single point, 8 runs (7 atoms): from 6 s to 11 s (both of those: 150 k-points) on 4 vCPUs (AMD EPYC), summing to 64 s.", "r²SCAN+rVV10 relaxation in a fixed cell, 2 runs (7 atoms, 25 k-points, cell with vacuum): 8 s (3 steps) and 8 s (4 steps) on 4 vCPUs (AMD EPYC).", "r²SCAN+rVV10 single point with band energies, 4 runs (7 atoms): from 11 s (25 k-points, bands at 9 k-points, cell with vacuum) to 19 s (18 k-points, bands at 25 k-points) on 4 vCPUs (AMD EPYC), summing to 60 s.", "HSE06 single point with band energies, 2 runs (7 atoms): 18 s (18 k-points, bands at 3 k-points) and 20 s (108 k-points, bands at 7 k-points) on 16 vCPUs (AMD EPYC).", "r²SCAN+rVV10+SOC single point with band energies (7 atoms, 16 k-points, bands at 10 k-points, cell with vacuum): 13 s on 16 vCPUs (AMD EPYC).", "Together these used 23 vCPU-minutes."]}}